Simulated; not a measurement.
{"formula": "SrHgBr4", "space_group": "I4_1/a", "property": "relaxed structure and formation energy", "method": {"name": "r²SCAN+rVV10", "program": "dft"}, "notes": ["A learned potential took the relaxation's first steps, and DFT finished it. No distortion of lower symmetry was looked for, except any that an order of spins or orbitals brings, so the crystal may be unstable against one.", "The values with spin–orbit coupling rest on a further run, with no atom moved. All the others leave it out.", "The hull is built from a list of measured and predicted phases of these elements, in the same method. Most of those were relaxed by a learned potential and then loosely by DFT, which in a few left the potential's cell as it was.", "Our list of phases has no other structure of this formula, so none was compared.", "The gap of a halide in r²SCAN+rVV10 is typically 25 to 35% too narrow, by our tests.", "With spin–orbit coupling a gap in r²SCAN+rVV10 is usually too narrow, so it needn't be nearer the real one than the gap without."], "values": {"formation_energy_eV_per_atom": -1.461, "energy_above_hull_meV_per_atom": 22, "cohesive_energy_eV_per_atom": 2.9, "band_gap_eV": 2.62, "gap_is_direct": true, "least_direct_gap_eV": 2.62, "density_g_per_cm3": 5.28, "volume_Å3_per_atom": 31.84, "magnetic_order": "none", "formation_energy_with_spin_orbit_eV_per_atom": -1.457, "band_gap_with_spin_orbit_eV": 2.49, "least_direct_gap_with_spin_orbit_eV": 2.49, "dimensions_of_bonding": 3, "is_polar": false, "nearest_neighbours_Å": {"Hg–Br": 2.65, "Sr–Br": 3.11}, "neighbours": {"Sr": "8 Br (4 at 3.11 and 4 at 3.21 Å) [SrBr₈ triangular dodecahedron]", "Hg": "4 Br at 2.65 Å [HgBr₄ tetrahedron, angles 105 to 119°]", "Br": "1 Hg at 2.65 Å and 2 Sr at 3.11 and 3.21 Å"}, "lowest_mixture_of_other_formulas": [{"formula": "HgBr2", "space_group": "Cmc2_1", "share_of_atoms": 0.5, "formation_energy_eV_per_atom": -0.542, "structure_is_from": "the Materials Project"}, {"formula": "SrBr2", "space_group": "P4/n", "share_of_atoms": 0.5, "formation_energy_eV_per_atom": -2.424, "structure_is_from": "the Materials Project"}], "energy_above_that_mixture_meV_per_atom": 22}, "structure": {"origin_choice": 2, "cell": {"a": 7.097, "c": 15.172}, "sites": [["Sr", "4a", 0, 0.25, 0.125], ["Hg", "4b", 0, 0.25, 0.625], ["Br", "16f", 0.1783, 0.019, 0.2868]], "relaxed_in": "r²SCAN+rVV10", "before_relaxation": {"source": "a calculated one, made by putting other elements into a structure from the Materials Project or the Crystallography Open Database and relaxing it with the learned potential PET-OMat", "space_group": "I4_1/a", "origin_choice": 2, "cell": {"a": 7.206, "c": 15.747}, "sites": [["Sr", "4a", 0, 0.25, 0.125], ["Hg", "4b", 0, 0.25, 0.625], ["Br", "16f", 0.1742, 0.0243, 0.2901]]}}, "notes_on_the_results": {"notes": ["Through its 8 Br, Sr shares edges with 4 Sr, and corners with 8 Hg. Through its 4 Br, Hg shares corners with 8 Sr.", "The formation energy is relative to fcc Sr (ferromagnetic in r²SCAN+rVV10, unlike the real metal; the moments lower that metal by about 8 meV per Sr atom), solid Hg and solid Br₂.", "No moments survive from a start with parallel spins.", "The band gap is direct, at Γ. The valence bands are as high at a point near k = (0.17, 0, 0), to within 0.01 eV. Here k is in the reciprocal axes of the conventional cell."], "on_the_method": {"known_error": "On compounds with a large volume per atom in our tests, it missed measured formation enthalpies by 0.06 eV per atom and volumes by 1.7% on average. Its competing phases and elements may have used any of our builds. Put on one zero, their energies agreed within 0.13 meV per atom in nine of ten, but about one magnetic run in fifty ended in another state."}}, "run_times": {"relaxation_and_ground_state": ["The learned potential PET-MAD, first guess at the structure, which DFT may not use (12 atoms): 13 s on 4 vCPUs (AMD EPYC).", "r²SCAN+rVV10 single point, 3 runs (12 atoms): from 11 s (16 k-points) to 23 s (128 k-points) on 4 vCPUs (Intel Xeon), summing to 48 s.", "r²SCAN+rVV10 relaxation (12 atoms, 32 k-points, 5 steps): 10 s on 16 vCPUs (Intel Xeon).", "r²SCAN+rVV10 single point with band energies, 2 runs (12 atoms, 32 k-points): 11 s (bands at 24 k-points) and 12 s (bands at 13 k-points) on 4 vCPUs (Intel Xeon).", "r²SCAN+rVV10+SOC single point with band energies, 2 runs (12 atoms, 16 k-points): 19 s (bands at 9 k-points) and 21 s (with a search for the band edges over many further k-points) on 16 vCPUs (Intel Xeon).", "Together these used 19 vCPU-minutes."]}}